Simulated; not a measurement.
{"formula": "FeNb3Se10", "space_group": "Pm", "property": "Bader charges", "method": {"name": "r²SCAN+rVV10, with Bader's analysis of the density", "program": "our DFT code", "known_error": "In our tests on over 100 crystals, our DFT code's and VASP's mean charges of an element differed by 0.01 e in the median, and by about 0.3 e at most, in perchlorates, where our DFT code's match a calculation with all the electrons."}, "notes": ["Sites are numbered by element in the order of the structure's list, and are given only where an element's atoms differ by 0.05 e or more.", "A Bader charge is not an oxidation state: in a salt it's usually smaller, and in an alloy it also counts how the atoms share the space.", "Our own script averages the atoms' charges, and gives any maximum of the density on a bond between two like atoms of a non-metal or metalloid to those atoms.", "Electrons between the atoms, as in an electride, count as an atom's unless the density has a maximum there.", "The remaining notes are on the crystal's structure and ground state.", "Without a U, r²SCAN+rVV10 can turn an insulating sulfide or selenide with moments into a metal, as r²SCAN did GaV₄S₈ in our tests, though most such metals had no gap in HSE06 either.", "r²SCAN+rVV10 can give a metal moments that are too large, or that the real one lacks, and can choose the wrong order."], "caution": "The crystal's structure or ground state is in some doubt; see the notes after the results.", "structure": {"cell": {"a": 9.205, "b": 3.506, "c": 10.568, "beta": 115.05}, "sites": [["Fe", "1a", 0, 0, 0], ["Nb", "1a", 0.2751, 0, 0.5551], ["Nb", "1b", 0.0925, 0.5, 0.8252], ["Nb", "1b", 0.8316, 0.5, 0.2777], ["Se", "1a", 0.0475, 0, 0.2852], ["Se", "1a", 0.3084, 0, 0.8247], ["Se", "1a", 0.5988, 0, 0.149], ["Se", "1a", 0.7084, 0, 0.3954], ["Se", "1a", 0.8706, 0, 0.7378], ["Se", "1b", 0.059, 0.5, 0.5498], ["Se", "1b", 0.2094, 0.5, 0.0832], ["Se", "1b", 0.391, 0.5, 0.4325], ["Se", "1b", 0.5112, 0.5, 0.6775], ["Se", "1b", 0.8059, 0.5, 1.0082]], "relaxed_in": "r²SCAN+rVV10", "starting_structure": "a calculated one from the Materials Project"}, "values": {"mean_charges_e": {"Fe": 0.78, "Nb": 1.63, "Se": -0.57}, "charges_of_unlike_sites_e": {"Nb1": 1.65, "Nb2": 1.6, "Nb3": 1.65, "Se1": -0.75, "Se2": -0.79, "Se3": -0.3, "Se4": -0.35, "Se5": -0.76, "Se6": -0.81, "Se7": -0.67, "Se8": -0.33, "Se9": -0.3, "Se10": -0.62}, "mean_basin_volumes_Å3": {"Fe": 11.3, "Nb": 13.0, "Se": 25.9}}, "ground_state": {"method": "r²SCAN+rVV10", "program": "our DFT code", "energy_above_hull_meV_per_atom": 17, "magnetic_order": "ferrimagnetic", "kind_of_order_is_decided_in_this_method": false}, "notes_on_the_results": {"notes": ["The remaining notes are on the crystal's structure and ground state.", "The magnetic order is undecided, since the lowest states are too close to rank with confidence."]}, "run_times": {"this_property": ["Our DFT code, r²SCAN+rVV10 single point with Bader charges (14 atoms, 280 k-points, spin-polarised): 3.0 min on 16 vCPUs (AMD EPYC)."]}}